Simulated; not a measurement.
{"formula": "Y5CuTe4", "space_group": "I4/m", "property": "relaxed structure and formation energy", "method": {"name": "r²SCAN+rVV10", "program": "dft"}, "notes": ["A learned potential took the relaxation's first steps, and DFT finished it. No distortion of lower symmetry was looked for, except any that an order of spins or orbitals brings, so the crystal may be unstable against one.", "The values with spin–orbit coupling rest on a further run, with no atom moved. All the others leave it out.", "The hull is built from a list of measured and predicted phases of these elements, in the same method. Most of those were relaxed by a learned potential and then loosely by DFT, which in a few left the potential's cell as it was.", "In our tests the cohesive energies of 22 transition metals missed by 0.4 eV per atom on average, and a compound carries its elements' errors in proportion.", "The states at the Fermi level are averaged over about 0.1 eV.", "A label such as Y1 counts that element's sites, in the structure's order.", "The formation energy is relative to hcp Y (ferromagnetic in r²SCAN+rVV10, unlike the real metal; the moments lower that metal by about 40 meV per Y atom), fcc Cu and trigonal Te.", "Our list of phases has no other structure of this formula, so none was compared."], "values": {"formation_energy_eV_per_atom": -1.303, "energy_above_hull_meV_per_atom": 33, "cohesive_energy_eV_per_atom": 4.89, "band_gap_eV": 0.0, "states_at_fermi_level_per_eV_per_atom": 0.32, "unenhanced_sommerfeld_coefficient_mJ_per_K2_per_mol_of_atoms": 0.75, "density_g_per_cm3": 6.03, "volume_Å3_per_atom": 28.03, "magnetic_order": "none", "formation_energy_with_spin_orbit_eV_per_atom": -1.296, "band_gap_with_spin_orbit_eV": 0.0, "states_at_fermi_level_with_spin_orbit_per_eV_per_atom": 0.32, "dimensions_of_bonding": 3, "is_polar": false, "nearest_neighbours_Å": {"Y–Cu": 2.74, "Y–Te": 3.07}, "neighbours": {"Y1": "2 Cu at 3.04 Å and 4 Te at 3.07 Å", "Y2": "1 Cu at 2.74 Å and 5 Te at 3.07 to 3.20 Å", "Cu": "6 Y (4 at 2.74 and 2 at 3.04 Å) [octahedron, uneven bonds]", "Te": "6 Y at 3.07 to 3.20 Å"}, "shortest_distances_of_other_pairs_Å": {"Y–Y": 3.88}, "lowest_mixture_of_other_formulas": [{"formula": "Y6CuTe5", "space_group": "C2/m", "share_of_atoms": 0.96, "formation_energy_eV_per_atom": -1.382, "structure_is_from": "Alexandria"}, {"formula": "YCu", "space_group": "Pnma", "share_of_atoms": 0.04, "formation_energy_eV_per_atom": -0.232, "structure_is_from": "the Materials Project"}], "energy_above_that_mixture_meV_per_atom": 33}, "structure": {"cell": {"a": 9.595, "c": 6.088}, "sites": [["Y", "2a", 0, 0, 0], ["Y", "8h", 0.2302, 0.4049, 0], ["Cu", "2b", 0, 0, 0.5], ["Te", "8h", 0.0887, 0.6925, 0]], "relaxed_in": "r²SCAN+rVV10", "before_relaxation": {"source": "a calculated one from the Alexandria database", "space_group": "I4/m", "cell": {"a": 9.642, "c": 6.125}, "sites": [["Y", "2a", 0, 0, 0], ["Y", "8h", 0.2278, 0.4034, 0], ["Cu", "2b", 0, 0, 0.5], ["Te", "8h", 0.0886, 0.6924, 0]]}}, "notes_on_the_results": {"notes": ["Through its 4 Te, Y1 shares edges with 4 Y, and corners with 12 Y (Y–Te–Y 84 to 170°). Through its 5 Te, Y2 shares edges with 8 Y, and corners with 9 Y (Y–Te–Y 78 to 177°). That count leaves out Cu.", "The relaxed crystal is itself among the listed phases, one from Alexandria.", "No lower state came from starting with parallel spins."], "on_the_method": {"known_error": "On compounds with a large volume per atom in our tests, it missed measured formation enthalpies by 0.06 eV per atom and volumes by 1.7% on average. Its competing phases and elements may have used any of our builds. Put on one zero, their energies agreed within 0.13 meV per atom in nine of ten, but about one magnetic run in fifty ended in another state."}}, "run_times": {"relaxation_and_ground_state": ["The learned potential PET-MAD, first guess at the structure, which DFT may not use (10 atoms): 10 s on 4 vCPUs (Intel Xeon).", "r²SCAN+rVV10 single point, 4 runs (10 atoms): from 11 s (108 k-points, light settings) to 18 s (108 k-points, spin-polarised, light settings) on 4 vCPUs (AMD EPYC), summing to 61 s.", "r²SCAN+rVV10 single point (10 atoms, 320 k-points): 9 s on 16 vCPUs (AMD EPYC).", "r²SCAN+rVV10 relaxation (10 atoms, 160 k-points, 5 steps): 12 s on 16 vCPUs (AMD EPYC).", "r²SCAN+rVV10 single point with band energies (10 atoms, 160 k-points, bands at 112 k-points): 11 s on 16 vCPUs (AMD EPYC).", "r²SCAN+rVV10 single point with density of states (10 atoms, 81 k-points, 648-point k-mesh for the density of states): 12 s on 16 vCPUs (AMD EPYC).", "r²SCAN+rVV10+SOC single point with density of states (10 atoms, 81 k-points, 648-point k-mesh for the density of states): 31 s on 16 vCPUs (AMD EPYC).", "Together these used 25 vCPU-minutes."]}}